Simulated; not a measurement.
{"formula": "YMgCo", "space_group": "C2/m", "property": "Bader charges", "method": {"name": "r²SCAN, with Bader's analysis of the density", "program": "our DFT code", "known_error": "In our tests on over 100 crystals, our DFT code's and VASP's mean charges of an element differed by 0.01 e in the median, and by about 0.3 e at most, in perchlorates, where our DFT code's match a calculation with all the electrons."}, "notes": ["A Bader charge is not an oxidation state: in a salt it's usually smaller, and in an alloy it also counts how the atoms share the space.", "Our own script averages the atoms' charges, and gives any maximum of the density on a bond between two like atoms of a non-metal or metalloid to those atoms.", "Electrons between the atoms, as in an electride, count as an atom's unless the density has a maximum there.", "The remaining notes are on the crystal's structure and ground state.", "r²SCAN puts the magnetic metals Cr, Fe and Co too low in energy beside many of their compounds, so one that has been made can seem unstable, most of all where that element is among its competing phases.", "r²SCAN can give a metal moments that are too large, or that the real one lacks, and can choose the wrong order."], "values": {"mean_charges_e": {"Y": 1.37, "Mg": 0.47, "Co": -1.83}, "mean_basin_volumes_Å3": {"Y": 19.7, "Mg": 18.5, "Co": 27.2}}, "structure": {"cell": {"a": 13.108, "b": 3.833, "c": 5.314, "beta": 101.63}, "sites": [["Y", "4i", 0.1404, 0, 0.3302], ["Mg", "4i", 0.4194, 0, 0.2071], ["Co", "4i", 0.2351, 0, 0.892]], "relaxed_in": "r²SCAN", "starting_structure": "a calculated one from the Alexandria database"}, "ground_state": {"method": "r²SCAN", "program": "our DFT code", "energy_above_hull_meV_per_atom": 70, "magnetic_order": "antiferromagnetic"}, "notes_on_the_results": {"notes": ["The remaining notes are on the crystal's structure and ground state.", "Another structure of this formula, one from Alexandria in space group Cmcm, lies 55 meV per atom below the crystal."]}, "run_times": {"this_property": ["Our DFT code, r²SCAN single point with Bader charges (12 atoms, 400 k-points, spin-polarised): 95 s on 16 vCPUs (Intel Xeon)."]}}